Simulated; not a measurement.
{"formula": "ZrN", "space_group": "Fm-3m", "property": "the elastic constants, and the bulk, shear and Young's moduli", "method": {"name": "small strains, starting from the crystal as relaxed in RPBE", "program": "our DFT code", "run_in": "RPBE", "as_run": ["Our DFT code strained the relaxed crystal, in RPBE."], "in_general": "The cell is strained slightly along each independent direction, its atoms are relaxed, and the elastic constants are read from the stresses, in the ground state's own method and magnetic order. The moduli are Hill's means for a dense polycrystal at 0 K. They say how a perfect crystal gives at first, and nothing of when it yields or breaks. Our DFT code, VASP or ABINIT gives the forces and stresses, and our own scripts fit the constants to them. Outside our DFT code they also relax the atoms, and they correct VASP's stress for its cutoff."}, "notes": ["Our DFT code strained the relaxed crystal, in RPBE."], "values": {"bulk_modulus_in_GPa": 238, "shear_modulus_in_GPa": 142, "Young's_modulus_in_GPa": 355}, "structure": {"cell": {"a": 4.619}, "sites": [["Zr", "4a", 0, 0, 0], ["N", "4b", 0.5, 0.5, 0.5]], "relaxed_in": "RPBE", "starting_structure": "a measured one from the Crystallography Open Database"}, "notes_on_the_results": {"notes": ["Elastic constants in GPa (atoms relaxed under strains of about 2%): C₁₁ = 499, C₁₂ = 108, C₄₄ = 115.", "A polycrystal, by Hill's mean: bulk modulus 238 GPa, shear modulus 142 GPa, Young's modulus 355 GPa, Poisson's ratio 0.25."]}, "run_times": {"this_calculation": ["Our DFT code, RPBE relaxation in a fixed cell for the elastic constants, 2 runs (2 atoms, 25×25×25 k-mesh, 1 step): 3 to 9 s each on 16 vCPUs."]}}